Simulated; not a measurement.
{"material": "amorphous Hf₀.₇Ga₀.₃O₁.₈₅ on monolayer MoS₂", "family": "amorphous insulators on monolayer channels", "design": {"channel": "MoS2", "host": "Hf", "guest": "Ga", "share": 0.3, "nitrogen": 0}, "what": "one periodic stack of amorphous Hf₀.₇Ga₀.₃O₁.₈₅ and monolayer MoS₂, with two interfaces", "formula": "Ga12Hf28Mo12H8O78S24", "method": "A stack is periodic, with one perfect trigonal prismatic sheet of 12 formula units between the two faces of a film of the insulator. The film was melted and quenched alone by the learned potential PET-MAD, with every mass set to 25 u, and four hydrogens on each face, which extra anions balance (two H₂O in an oxide). Restraints kept it within 21 Å, the anions apart, and each hydrogen on an anion near its face. That potential, with D3's dispersion, laid the sheet on the film and set the stack's height. Then r²SCAN+rVV10 relaxed its atoms for up to about eight steps at Γ, and r²SCAN at one other k-point lined up the sheet and the film's middle by the potentials at their atoms. The insulator's edges are medians over 6 cells of the glass alone, which PET-MAD quenched and r²SCAN relaxed. They are from PBE0 with 1/ε∞ of exact exchange, in one snapshot of PET-MAD's zero-point and 300 K vibrations. The sheet is cut from the 2H crystal, as r²SCAN+rVV10 relaxes that. Its edges are the free sheet's in HSE06, each moved as spin–orbit coupling moves r²SCAN's. The code is our DFT code, but for the crystal, the spin–orbit shifts and the glass's ε∞, which are VASP's.", "check_against_measurements": {"summary": "This method failed its check, against 20 barriers for holes by photoemission on MoS₂ and WS₂ of one or more layers. A change of insulator was 1.31 eV off (root mean square), where 0.5 was allowed and predicting no change gives 1.28. The values were 1.0 eV off, and the worst, one each of TiO₂ and ZnO, 2.5 eV. Three changes of channel on silica were 0.95 eV off, against 0.57. Six conduction edges by internal photoemission were from 0.4 eV too low to 1.4 eV too high. These figures are from before hydrogen was tethered to the anions in the melt. The channel's gap, which the barrier for electrons subtracts, is unchecked, as are the density, the permittivity and the bonds.", "properties": {}}, "caveats": ["The barriers rest on the dipoles of the film's faces, which the potential and the assumed amount of hydrogen set, and the standard errors leave that out. The potential feels no long-range field, and nothing keeps a film unpolarised. So a stack's barriers are for the film's middle, between faces whose own can differ by 2 eV. An insulator that is grown on a sheet may meet it quite differently, and its screening of the sheet's gap isn't included.", "A stack has a gap if r²SCAN gives it over 0.3 eV at its one k-point. The others are averaged in, and the mean is unsound if they are the majority.", "By our own rule, a cell is partly crystallised if its cations' strongest Bragg peak is over half a perfect crystal's. Glassy ones have 0.15 to 0.4 of it, and some lie between.", "The hybrid's gaps of these glasses can miss those of real films by about 2 eV either way. Silica's is 9.9 eV against a measured 8.9 (Afanas'ev and Stesmans, 2000).", "The quick quench leaves defects in some films, such as molecules of water, or silicon with under four anions."], "against_photoemission": "This very pair wasn't compared. In the check's HfO₂ on multilayer MoS₂, the barrier for holes is 0.19 eV above the median of 2 series of measurements (whose values span 0.2 eV). This design may miss by another amount.", "this_stack": {"electron_barrier_ev": 2.263, "hole_barrier_ev": 1.616, "r2scan_gap_at_one_k_point_ev": 2.127}, "mean_of_all_stacks": {"electron_barrier_ev": 1.877, "hole_barrier_ev": 2.002, "percent_with_a_gap": 100.0}, "partly_crystallised": false, "strongest_bragg_peak_of_the_cations": 0.282, "closest_pair_across_without_hydrogen": {"atoms": "S–O", "angstrom": 3.07}, "hydrogens_on_no_anion": 0, "oxygens_with_two_or_more_hydrogens": 0, "quench_ps": 14.7, "structure_from_learned_potential": {"lattice_angstrom": [[11.0, 0.0, 0.0], [-5.5, 9.526, 0.0], [0.0, 0.0, 23.428]], "sites_fractional": [["Mo", 0.1729, 0.6633, 0.0586], ["S", 0.8413, 0.3319, 0.9936], ["S", 0.8412, 0.3311, 0.1256], ["Mo", 0.3394, 0.996, 0.0586], ["S", 0.0064, 0.6632, 0.9924], ["S", 0.0075, 0.6648, 0.1252], ["Mo", 0.1739, 0.1634, 0.0574], ["S", 0.8411, 0.8299, 0.9921], ["S", 0.841, 0.8307, 0.125], ["Mo", 0.3403, 0.4966, 0.058], ["S", 0.0068, 0.1643, 0.9918], ["S", 0.0082, 0.1636, 0.1243], ["Mo", 0.5066, 0.8296, 0.0585], ["S", 0.1729, 0.4969, 0.9921], ["S", 0.174, 0.4973, 0.1249], ["Mo", 0.5075, 0.3322, 0.0586], ["S", 0.1737, 0.996, 0.9916], ["S", 0.1734, 0.9978, 0.1246], ["Mo", 0.6741, 0.6639, 0.0587], ["S", 0.3412, 0.3306, 0.9913], ["S", 0.3389, 0.329, 0.1235], ["Mo", 0.8409, 0.9966, 0.0583], ["S", 0.508, 0.6643, 0.992], ["S", 0.5066, 0.6635, 0.1248], ["Mo", 0.6751, 0.1637, 0.0595], ["S", 0.34, 0.8297, 0.9922], ["S", 0.34, 0.8298, 0.1249], ["Mo", 0.8401, 0.498, 0.0594], ["S", 0.5093, 0.1655, 0.9941], ["S", 0.5066, 0.1638, 0.1246], ["Mo", 0.0071, 0.8301, 0.0585], ["S", 0.6747, 0.4983, 0.9926], ["S", 0.6732, 0.4981, 0.1255], ["Mo", 0.0076, 0.3305, 0.0588], ["S", 0.6735, 0.9967, 0.9924], ["S", 0.6737, 0.9959, 0.1252], ["Hf", 0.7155, 0.7937, 0.6855], ["Hf", 0.5453, 0.3879, 0.6661], ["Hf", 0.2413, 0.2119, 0.6002], ["O", 0.2885, 0.9367, 0.4539], ["Hf", 0.9135, 0.0494, 0.5774], ["O", 0.0736, 0.0478, 0.6418], ["O", 0.3536, 0.2073, 0.6666], ["Hf", 0.6138, 0.5855, 0.4008], ["Ga", 0.3784, 0.0602, 0.6975], ["O", 0.9276, 0.5121, 0.5408], ["O", 0.2046, 0.9724, 0.7359], ["O", 0.0938, 0.2707, 0.419], ["O", 0.4142, 0.1042, 0.8711], ["O", 0.4929, 0.7315, 0.554], ["O", 0.3833, 0.4352, 0.6206], ["O", 0.075, 0.2565, 0.6076], ["O", 0.7727, 0.9708, 0.5147], ["Ga", 0.5205, 0.1475, 0.5849], ["Hf", 0.1806, 0.8939, 0.5329], ["O", 0.2511, 0.5849, 0.6262], ["Hf", 0.6865, 0.9295, 0.3708], ["O", 0.305, 0.8058, 0.5385], ["O", 0.5788, 0.2024, 0.6627], ["O", 0.2374, 0.8196, 0.8133], ["O", 0.298, 0.6815, 0.4145], ["Hf", 0.9143, 0.8947, 0.8108], ["O", 0.888, 0.2536, 0.6885], ["O", 0.0725, 0.0231, 0.4163], ["O", 0.3053, 0.3247, 0.5223], ["O", 0.4026, 0.4507, 0.3695], ["O", 0.0245, 0.7794, 0.5947], ["Hf", 0.3449, 0.5232, 0.5479], ["O", 0.2336, 0.591, 0.3086], ["Ga", 0.9534, 0.8264, 0.4143], ["Ga", 0.8074, 0.5135, 0.3276], ["O", 0.0911, 0.839, 0.36], ["Hf", 0.8613, 0.5315, 0.464], ["O", 0.711, 0.1992, 0.7649], ["O", 0.5199, 0.9186, 0.8328], ["O", 0.2702, 0.9067, 0.6356], ["O", 0.5099, 0.5657, 0.4819], ["Hf", 0.0073, 0.4021, 0.5857], ["O", 0.4699, 0.1827, 0.3544], ["O", 0.4773, 0.4751, 0.7293], ["Ga", 0.1645, 0.1874, 0.4675], ["O", 0.571, 0.1724, 0.5074], ["O", 0.9965, 0.2689, 0.3176], ["O", 0.7039, 0.5985, 0.6548], ["O", 0.4516, 0.9332, 0.709], ["O", 0.8146, 0.1197, 0.4102], ["Hf", 0.949, 0.3311, 0.3897], ["O", 0.1747, 0.3321, 0.7153], ["Ga", 0.381, 0.8337, 0.463], ["O", 0.5671, 0.9362, 0.4457], ["Ga", 0.6251, 0.5334, 0.7809], ["Hf", 0.3313, 0.5222, 0.6974], ["Hf", 0.4296, 0.3299, 0.3079], ["Hf", 0.3953, 0.8065, 0.6189], ["O", 0.7211, 0.7182, 0.7681], ["O", 0.9791, 0.4898, 0.7923], ["Hf", 0.7227, 0.1242, 0.4865], ["O", 0.9382, 0.1098, 0.7859], ["O", 0.3353, 0.1049, 0.558], ["O", 0.4313, 0.1465, 0.7713], ["O", 0.0097, 0.5402, 0.4033], ["O", 0.0859, 0.0661, 0.5321], ["Hf", 0.6794, 0.7551, 0.5201], ["O", 0.1041, 0.9973, 0.8403], ["O", 0.5506, 0.2544, 0.256], ["Ga", 0.2636, 0.0099, 0.8148], ["O", 0.8979, 0.473, 0.6422], ["O", 0.3208, 0.6396, 0.757], ["O", 0.7878, 0.9206, 0.8623], ["Hf", 0.7448, 0.0465, 0.8194], ["Hf", 0.0719, 0.8647, 0.677], ["O", 0.6403, 0.4258, 0.4418], ["Hf", 0.8428, 0.6039, 0.5946], ["O", 0.3305, 0.1956, 0.4406], ["O", 0.5165, 0.7357, 0.6665], ["Ga", 0.3605, 0.5947, 0.3585], ["O", 0.5708, 0.3567, 0.5797], ["O", 0.332, 0.8971, 0.3373], ["O", 0.6801, 0.4135, 0.7388], ["O", 0.7156, 0.1911, 0.8717], ["O", 0.6329, 0.4965, 0.3215], ["Hf", 0.8629, 0.4106, 0.7254], ["O", 0.83, 0.6338, 0.3896], ["O", 0.6784, 0.9392, 0.7449], ["Hf", 0.2722, 0.0311, 0.3806], ["Hf", 0.672, 0.0758, 0.6866], ["O", 0.9309, 0.9123, 0.7214], ["O", 0.0158, 0.7643, 0.4778], ["Ga", 0.6161, 0.1834, 0.316], ["O", 0.8253, 0.3279, 0.4577], ["O", 0.9329, 0.7152, 0.8389], ["O", 0.566, 0.0042, 0.6041], ["O", 0.2261, 0.1544, 0.3212], ["O", 0.786, 0.3367, 0.3375], ["O", 0.6104, 0.0163, 0.318], ["O", 0.7971, 0.8217, 0.5949], ["O", 0.8608, 0.9527, 0.3341], ["O", 0.1536, 0.4684, 0.5255], ["O", 0.7598, 0.6162, 0.5213], ["O", 0.9807, 0.6025, 0.2892], ["Ga", 0.0576, 0.6796, 0.7935], ["O", 0.7554, 0.7908, 0.4351], ["Hf", 0.1598, 0.6952, 0.3525], ["O", 0.9944, 0.6827, 0.7191], ["Hf", 0.0393, 0.1287, 0.3468], ["O", 0.6166, 0.4349, 0.8441], ["Hf", 0.5936, 0.2523, 0.8207], ["Ga", 0.3896, 0.8186, 0.7752], ["O", 0.8078, 0.0133, 0.654], ["O", 0.5528, 0.7192, 0.3596], ["O", 0.8555, 0.2099, 0.5572], ["O", 0.3726, 0.4043, 0.2451], ["Hf", 0.4878, 0.3077, 0.4951], ["Hf", 0.0046, 0.1528, 0.7047], ["H", 0.4293, 0.9247, 0.3272], ["H", 0.2996, 0.4209, 0.2323], ["H", 0.5883, 0.2784, 0.218], ["H", 0.9886, 0.5337, 0.2662], ["H", 0.4742, 0.9338, 0.865], ["H", 0.852, 0.6267, 0.8498], ["H", 0.74, 0.2139, 0.9114], ["H", 0.394, 0.1053, 0.911]]}, "structure_after_r2scan": {"lattice_angstrom": [[11.0, 0.0, 0.0], [-5.5, 9.526, 0.0], [0.0, 0.0, 23.428]], "sites_fractional": [["Mo", 0.2145, 0.6267, 0.0613], ["S", 0.8814, 0.2933, 0.9958], ["S", 0.882, 0.2937, 0.1288], ["Mo", 0.3806, 0.9593, 0.0617], ["S", 0.0473, 0.6263, 0.9948], ["S", 0.0483, 0.6271, 0.1283], ["Mo", 0.2144, 0.1262, 0.0613], ["S", 0.8809, 0.7933, 0.9947], ["S", 0.8811, 0.7933, 0.1283], ["Mo", 0.3815, 0.4597, 0.0614], ["S", 0.0477, 0.1264, 0.9947], ["S", 0.0483, 0.1265, 0.1284], ["Mo", 0.5477, 0.7932, 0.0616], ["S", 0.2146, 0.4597, 0.9948], ["S", 0.2149, 0.4604, 0.1279], ["Mo", 0.5479, 0.2931, 0.0616], ["S", 0.2141, 0.9592, 0.9948], ["S", 0.214, 0.9598, 0.1283], ["Mo", 0.7144, 0.6268, 0.0616], ["S", 0.3815, 0.2928, 0.9945], ["S", 0.3809, 0.2924, 0.1277], ["Mo", 0.8812, 0.9599, 0.0616], ["S", 0.548, 0.6268, 0.9948], ["S", 0.5475, 0.6264, 0.1283], ["Mo", 0.7151, 0.1261, 0.0624], ["S", 0.3813, 0.7935, 0.9946], ["S", 0.3808, 0.7929, 0.1283], ["Mo", 0.8814, 0.4602, 0.0619], ["S", 0.5488, 0.1262, 0.9958], ["S", 0.5475, 0.1256, 0.1284], ["Mo", 0.0474, 0.7931, 0.0615], ["S", 0.715, 0.4601, 0.9949], ["S", 0.7144, 0.4601, 0.1285], ["Mo", 0.0484, 0.293, 0.0618], ["S", 0.7144, 0.9601, 0.9953], ["S", 0.7146, 0.9591, 0.1287], ["Hf", 0.7066, 0.8055, 0.6848], ["Hf", 0.5361, 0.3994, 0.6648], ["Hf", 0.2313, 0.2238, 0.5998], ["O", 0.2748, 0.946, 0.4525], ["Hf", 0.9027, 0.0585, 0.5763], ["O", 0.0648, 0.0581, 0.6408], ["O", 0.3438, 0.2194, 0.6663], ["Hf", 0.5986, 0.5941, 0.4002], ["Ga", 0.3682, 0.0715, 0.6967], ["O", 0.9095, 0.5174, 0.5395], ["O", 0.1951, 0.9844, 0.7357], ["O", 0.0798, 0.2808, 0.4177], ["O", 0.4088, 0.1191, 0.8724], ["O", 0.481, 0.743, 0.5542], ["O", 0.3733, 0.447, 0.6197], ["O", 0.062, 0.2645, 0.6074], ["O", 0.7649, 0.9815, 0.5125], ["Ga", 0.5099, 0.1565, 0.5844], ["Hf", 0.1664, 0.9055, 0.5314], ["O", 0.2431, 0.5992, 0.627], ["Hf", 0.6721, 0.9375, 0.3689], ["O", 0.294, 0.8198, 0.5387], ["O", 0.568, 0.2128, 0.662], ["O", 0.2304, 0.8329, 0.8136], ["O", 0.2837, 0.6922, 0.4142], ["Hf", 0.9071, 0.9076, 0.8095], ["O", 0.8821, 0.2702, 0.686], ["O", 0.0569, 0.0318, 0.4154], ["O", 0.2931, 0.3351, 0.5212], ["O", 0.3873, 0.4581, 0.3685], ["O", 0.0142, 0.7899, 0.5942], ["Hf", 0.3332, 0.5343, 0.5471], ["O", 0.2157, 0.5957, 0.3089], ["Ga", 0.9381, 0.8341, 0.4137], ["Ga", 0.7916, 0.5221, 0.3262], ["O", 0.0747, 0.8459, 0.3594], ["Hf", 0.8449, 0.5369, 0.4625], ["O", 0.7053, 0.2135, 0.7632], ["O", 0.5135, 0.9382, 0.8319], ["O", 0.2613, 0.92, 0.6357], ["O", 0.4951, 0.5808, 0.4799], ["Hf", 0.9903, 0.4092, 0.5859], ["O", 0.4541, 0.1904, 0.3528], ["O", 0.4686, 0.487, 0.7285], ["Ga", 0.1513, 0.1977, 0.4661], ["O", 0.5583, 0.1785, 0.5066], ["O", 0.9811, 0.2755, 0.3156], ["O", 0.6952, 0.6101, 0.654], ["O", 0.4427, 0.9448, 0.7082], ["O", 0.8018, 0.1271, 0.4086], ["Hf", 0.9349, 0.3393, 0.3875], ["O", 0.1675, 0.3449, 0.7139], ["Ga", 0.368, 0.8437, 0.4633], ["O", 0.5542, 0.9432, 0.4453], ["Ga", 0.6156, 0.545, 0.7801], ["Hf", 0.3237, 0.5364, 0.6971], ["Hf", 0.4128, 0.3377, 0.3069], ["Hf", 0.3854, 0.818, 0.6186], ["O", 0.7122, 0.7296, 0.7675], ["O", 0.967, 0.5004, 0.7932], ["Hf", 0.711, 0.1321, 0.485], ["O", 0.9301, 0.121, 0.7834], ["O", 0.3259, 0.1173, 0.5571], ["O", 0.4244, 0.1557, 0.7712], ["O", 0.9951, 0.5481, 0.4026], ["O", 0.0766, 0.076, 0.5311], ["Hf", 0.6661, 0.7666, 0.5184], ["O", 0.0973, 0.0116, 0.8395], ["O", 0.5333, 0.2618, 0.2536], ["Ga", 0.257, 0.0234, 0.8145], ["O", 0.8859, 0.4867, 0.6412], ["O", 0.3116, 0.6531, 0.757], ["O", 0.78, 0.9343, 0.8605], ["Hf", 0.7395, 0.0617, 0.8179], ["Hf", 0.0632, 0.8745, 0.6767], ["O", 0.6232, 0.4321, 0.4413], ["Hf", 0.8304, 0.6156, 0.592], ["O", 0.3157, 0.204, 0.439], ["O", 0.5082, 0.7471, 0.6662], ["Ga", 0.3446, 0.6025, 0.359], ["O", 0.561, 0.3677, 0.5785], ["O", 0.3157, 0.9055, 0.3348], ["O", 0.6701, 0.4238, 0.7383], ["O", 0.7113, 0.2071, 0.8709], ["O", 0.6167, 0.5034, 0.3206], ["Hf", 0.8563, 0.4267, 0.7242], ["O", 0.8139, 0.6409, 0.3888], ["O", 0.6689, 0.9516, 0.7444], ["Hf", 0.2565, 0.0389, 0.379], ["Hf", 0.6643, 0.0887, 0.6859], ["O", 0.9218, 0.9209, 0.7202], ["O", 0.0021, 0.7746, 0.4774], ["Ga", 0.6007, 0.1926, 0.3142], ["O", 0.8099, 0.3347, 0.4555], ["O", 0.9259, 0.7286, 0.838], ["O", 0.5585, 0.0158, 0.6036], ["O", 0.2101, 0.1621, 0.3202], ["O", 0.771, 0.3455, 0.3355], ["O", 0.595, 0.0254, 0.3172], ["O", 0.7847, 0.8324, 0.5937], ["O", 0.8447, 0.9598, 0.3317], ["O", 0.1402, 0.4788, 0.5273], ["O", 0.7461, 0.6278, 0.5189], ["O", 0.966, 0.6101, 0.2886], ["Ga", 0.0509, 0.6909, 0.7939], ["O", 0.7408, 0.8003, 0.433], ["Hf", 0.1453, 0.7039, 0.3522], ["O", 0.9888, 0.6921, 0.7192], ["Hf", 0.0226, 0.1354, 0.3454], ["O", 0.6088, 0.4467, 0.8434], ["Hf", 0.588, 0.266, 0.8194], ["Ga", 0.3831, 0.8331, 0.7749], ["O", 0.7997, 0.0259, 0.6535], ["O", 0.5366, 0.7272, 0.3583], ["O", 0.8438, 0.2185, 0.5555], ["O", 0.3525, 0.4077, 0.2434], ["Hf", 0.4726, 0.3102, 0.4943], ["Hf", 0.9979, 0.1664, 0.7024], ["H", 0.4141, 0.9342, 0.3261], ["H", 0.2886, 0.4412, 0.2354], ["H", 0.5801, 0.2986, 0.2177], ["H", 0.9753, 0.5411, 0.2662], ["H", 0.4677, 0.9569, 0.8633], ["H", 0.8439, 0.6404, 0.8486], ["H", 0.7136, 0.2087, 0.9123], ["H", 0.384, 0.1372, 0.9097]]}, "definitions": "The barrier for holes is the channel's valence edge less the insulator's, and that for electrons is the insulator's conduction edge less the channel's. By our own rule, the glass's valence edge passes over one filled level for every 20 anions, which in oxides usually puts it 0.2 to 0.7 eV under the highest, and with nitrogen can put it further. Its conduction edge passes over up to as many empty levels that are spread over fewer than ten atoms.", "run_times": ["r²SCAN and HSE06 on the channel in our DFT code, 2 runs (3 to 12 atoms): 8 to 30 s each on 16 vCPUs (AMD EPYC, Intel Xeon).", "melt, quench and vibrations of the glass with PET-MAD, 6 runs (114 atoms): 1,248 to 3,515 s each on 4 vCPUs (AMD EPYC, Intel Xeon).", "r²SCAN relaxation of the glass in our DFT code, 6 runs (114 atoms): 141 to 385 s each on 16 vCPUs (AMD EPYC).", "levels of the glass in our DFT code, once with HSE06 and twice with dielectric-dependent PBE0, 6 runs (114 atoms): 635 to 1,113 s each on 16 vCPUs (AMD EPYC, Intel Xeon).", "melt and quench of the film with PET-MAD, 16 runs (126 atoms): 1,435 to 2,856 s each on 4 vCPUs (AMD EPYC, Intel Xeon).", "relaxation of the sheet on the film with PET-MAD and D3, 16 runs (162 atoms): 470 to 765 s each on 4 vCPUs (AMD EPYC).", "r²SCAN+rVV10 relaxation of the stack in our DFT code, 16 runs (162 atoms): 79 to 251 s each on 16 vCPUs (AMD EPYC, Intel Xeon)."]}